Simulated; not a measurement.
{"formula": "LaNi2", "space_group": "Fd-3m", "property": "dilute substitutional solute", "of": {"solute": "Si"}, "method": {"name": "r²SCAN supercell, relaxed in a fixed cell and corrected for its strain", "program": "dft", "known_error": "In pure non-magnetic metals, plain r²SCAN missed 22 measured heats of solution by 0.13 eV on average and up to 0.5, 32 changes of volume by 0.6 Å³ and up to 3.8, with transition metals' the worst, and 18 bindings with a vacancy by 0.07 eV and up to 0.2, and all three heats at saturation were 0.3 to 0.7 eV too high; no compound was checked."}, "notes": ["One atom of Si took the place of one of Ni or La in a supercell of 48 atoms that repeats every 10.3 Å, and the atoms were relaxed in the fixed cell. Each of two unlike sites was calculated."], "values": {"replaces": "Ni", "heat_of_solution_from_its_element_eV": -1.01, "chemical_potential_of_the_replaced_atom_for_that_heat_from_its_element_eV": -0.3, "heat_of_solution_at_saturation_eV": 0.85, "change_of_volume_Å3_per_solute_atom": 3.9, "strongest_binding_with_a_neighbouring_vacancy_eV": 0.13, "that_vacancy_is_of": "La"}, "structure": {"origin_choice": 2, "cell": {"a": 7.311}, "sites": [["La", "8a", 0.125, 0.125, 0.125], ["Ni", "16d", 0.5, 0.5, 0.5]], "relaxed_in": "r²SCAN", "starting_structure": "a calculated one from the Materials Project"}, "ground_state": {"method": "r²SCAN", "program": "dft", "energy_above_hull_meV_per_atom": 25, "magnetic_order": "none"}, "notes_on_the_results": {"notes": ["Its heat of solution on Ni is −1.01 eV, counted from Si (space group Fd-3m), so dissolving it gives off heat. By these energies the host lies above a mixture of other phases, and so can't grow in equilibrium. The conditions that those would set stand in for its growth, with a chemical potential, counted from the element at 0 K, of −0.30 eV for Ni. The heat would be −0.78 eV on La. At saturation the heat on Ni is 0.85 eV, with chemical potentials, counted from the elements at 0 K, of −1.85 eV for Si and −0.30 eV for Ni, in equilibrium with solid LaNi from the Materials Project, solid La₇Ni₁₆ from the Materials Project and solid La₃Ni₃Si₂ from Alexandria. That heat depends on how stable solid La₃Ni₃Si₂ really is, for which only a predicted structure was used. The higher the heat at saturation, the less dissolves. The host lies 25 meV per atom above its competing phases of other formulas, and is taken as level with them for the chemical potentials, which is a convention: setting them by the host and some of those phases could move a heat by many times that much.", "With the Si on Ni, relaxing moves the nearest atoms: 6 Ni by 0.05 Å inwards; 6 La by 0.08 Å outwards. The Si stays on the site, and as nearest neighbours has 6 Ni at 2.54 Å and 6 La at 3.12 Å. By the cell's stress and the host's bulk modulus, each atom of Si would swell the crystal by 3.9 Å³, or 24% of a mean atom's volume. This state has no moments, and no run started with one on the solute.", "On La the Si would change the volume by +0.1 Å³, ends 1.14 Å off the site, and has 3 Ni at 2.24 Å.", "Its binding energy with a vacancy of La at 3.03 Å is 0.13 eV, so they attract. There the Si, which is on Ni, hardly moves towards the empty site or away. That is counted from the solute and the vacancy in cells of their own, with every cell corrected for its strain. A lone vacancy takes −0.90 eV on La and 1.25 eV on Ni, in the growth for which the heat of solution is given. In the cell that gives the binding of 0.13 eV, one Ni lies 5.8 Å away, about as far as the supercell reaches, yet its bond to one La, which is 4.7 Å from the defect, goes from 3.03 to 2.80 Å. So the distortion may be that of the defect and its copies together, and a lone one's may differ.", "With a vacancy of Ni at 2.58 Å, one La moves over half way into the empty site, and the cell lies 0.82 eV under the two apart. That can part into other defects than those two, so it isn't counted as a binding, though it may be bound.", "With a vacancy of Ni at 2.58 Å, a check fails. Of the 7 atoms over 5.2 Å away, it moves 1 by more than the 0.5 Å that is allowed. The largest such move is La's 2.46 Å, so the supercell may be too small for it, or the crystal unstable. That bears only on the figures for a pair that doesn't count.", "No site between the atoms was calculated. Each cell was relaxed again after the Si, or a lone vacancy's neighbour, had been pushed 0.3 Å off its place, so that no symmetry could hold it. That lowered the cell's energy by 0.78 eV for the lone Si on La, and the results above are for that form. A lower form may still have been missed. Zero-point motion and the entropy of vibrations are left out."]}, "run_times": {"this_property": ["Choice of a supercell: 3 s on 16 vCPUs (AMD EPYC).", "r²SCAN single point, 3 runs (6 atoms, 12×12×12 k-mesh): 11 to 16 s each on 4 vCPUs (Intel Xeon), summing to 38 s.", "r²SCAN single point, 14 runs: from 21 s (48 atoms, 3×3×3 k-mesh, spin-polarised) to 6.5 min (47 atoms, 6×6×6 k-mesh) on 16 vCPUs, summing to 25 min.", "r²SCAN relaxation in a fixed cell, 19 runs (3×3×3 k-mesh): from 16 s (48 atoms, 5 steps) to 10 min (48 atoms, 21 steps) on 16 vCPUs, summing to 37 min.", "Together these used 17 vCPU-hours.", "Its runs, timed or not, include those on the perfect crystal, but not any shared ones behind its elements' energies and its competing phases."]}}